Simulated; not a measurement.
{"formula": "Tl2PaPuSe4", "space_group": "P2/m", "property": "electric field gradients and quadrupole couplings", "method": {"name": "r²SCAN+rVV10", "program": "dft", "known_error": "In our tests on 74 crystals, none a known magnet or with a U, 83 quadrupole couplings lay typically 10% from the measured ones, but small ones can be far off, and in four salts with nearly degenerate d orbitals Fe's Mössbauer splittings were mostly 1.6 to 3 times too large."}, "notes": ["The gradients are for atoms at rest. Vzz is the tensor's principal value of largest size. A site's number counts its element's sites in the structure's order.", "Spin–orbit coupling is left out, which can move the gradients at and beside Tl, Pa and Pu. In our tests it moved some heavy elements' by next to nothing, and Bi's in Bi₂Se₃ by over half.", "We haven't compared a gradient at Tl1 and Tl2 with measurement, so the known error doesn't cover it.", "The gradients are those of the magnetic state, whose order, uneven filling of the orbitals or slight distortion can give a site a gradient or an asymmetry that the structure's symmetry forbids. Where it makes a site's atoms differ, the largest is given.", "The remaining notes are on the crystal's structure and ground state.", "Few compounds of Pa have been made, so a missing competing phase is likelier than usual.", "A partly filled 5f shell has several states in r²SCAN, and a calculation can end in one that is up to 0.1 eV per atom above the lowest, with another gap and another ranking of the magnetic orders.", "The ground state's moments on protactinium and plutonium are the spins alone, without the orbital moments that spin–orbit coupling brings. The real moments on protactinium and plutonium, and their order, may be quite different, or they may vanish.", "r²SCAN puts the filled 5f levels of protactinium and plutonium too high and the empty ones too low, which can close a gap.", "r²SCAN+rVV10 can give a metal moments that are too large, or that the real one lacks, and can choose the wrong order."], "caution": "Some of these results are doubtful; see the notes after them.", "structure": {"cell": {"a": 7.272, "b": 4.184, "c": 8.139, "beta": 107.18}, "sites": [["Tl", "1a", 0, 0, 0], ["Tl", "1e", 0.5, 0.5, 0], ["Pa", "1f", 0, 0.5, 0.5], ["Pu", "1g", 0.5, 0, 0.5], ["Se", "2m", 0.2302, 0, 0.7101], ["Se", "2n", 0.2552, 0.5, 0.2886]], "relaxed_in": "r²SCAN+rVV10", "starting_structure": "a calculated one from the Alexandria database"}, "values": {"sites": {"Tl1": {"Vzz_1e21_V_per_m2": -4.06, "asymmetry": 0.3}, "Tl2": {"Vzz_1e21_V_per_m2": -3.47, "asymmetry": 0.09}, "Pa": {"Vzz_1e21_V_per_m2": null}, "Pu": {"Vzz_1e21_V_per_m2": null}, "Se1": {"Vzz_1e21_V_per_m2": 3.2, "asymmetry": 0.01, "Vzz_axis": "at 57° to its shortest bond (to Pa)"}, "Se2": {"Vzz_1e21_V_per_m2": 3.23, "asymmetry": 0.28, "Vzz_axis": "at 59° to its shortest bond (to Pa)"}}}, "ground_state": {"method": "r²SCAN+rVV10", "program": "dft", "energy_above_hull_meV_per_atom": 53, "magnetic_order": "antiferromagnetic", "kind_of_order_is_decided_in_this_method": false}, "notes_on_the_results": {"notes": ["In 10²¹ V/m², Vzz comes out as +5.01 (asymmetry 0.95) at Pa and −9.97 (asymmetry 0.45) at Pu. That isn't given as a value, since the f shell may be partly filled, and this calculation can't be relied on for which of its orbitals are filled.", "By Löwdin's projections, Se1's p orbital along the axis of Vzz holds 1.47 electrons, and the two across it 1.50 each on average; Se2's p orbital along the axis of Vzz holds 1.48 electrons, and the two across it 1.51 each on average. These counts move charge from anions to cations, so they compare only between sites with like neighbours, and to about 0.03 electron. In our tests an imbalance of under 0.2 electron followed the gradient poorly.", "At Tl1 and Tl2, a coarser mesh of k-points may change the gradient by up to a quarter, or by 0.04 × 10²¹ V/m² where it is small.", "Where the asymmetry is near 1, Vzz's sign and axis say little.", "The remaining notes are on the crystal's structure and ground state.", "The magnetic order is undecided, since the lowest states are too close to rank with confidence."]}, "run_times": {"this_property": ["r²SCAN+rVV10 single point with electric field gradients, 2 runs (16 atoms, spin-polarised): 5.5 min (192 k-points) and 10 min (420 k-points) on 16 vCPUs (Intel Xeon).", "r²SCAN+rVV10 single point (16 atoms, 180 k-points, spin-polarised): 7.1 min on 16 vCPUs (Intel Xeon).", "Together these used 6.2 vCPU-hours."]}}